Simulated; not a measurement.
{"title": "A matched pair for the selective deposition of SiO₂: SiH(NMe₂)₃, with aniline as the inhibitor, on W(110) and on SiO₂", "precursor": "SiH(NMe₂)₃ [tris(dimethylamino)silane]", "inhibitor": "aniline", "co-reactant": "H₂O [water]", "series": ["Selective deposition: SiH(NMe₂)₃ [tris(dimethylamino)silane], after aniline, on two surfaces. The first is each member in turn, and the second is amorphous SiO₂ with 4.1 OH per nm²", "Selective deposition: each precursor, after aniline, on two surfaces. The first is bare W(110), and the second is amorphous SiO₂ with 4.1 OH per nm²"], "method": "Plane-wave PAW DFT, on periodic slabs. Learned potentials quenched any glass and proposed the poses and paths, and r²SCAN+rVV10 refined the lowest, so it gives the structures, bond lengths and charges. The other functionals' energies are single points on those structures, with hybrids only where the slab has a gap. A lower pose or path may exist, and only a few sorts of first reaction were searched. On a layer those were up to three sorts at what is left of the surface, and one attack on the inhibitor.", "known_errors": "Such calculations failed our test of whether they predict a measured selectivity. A kinetic rule, which we fixed beforehand, turned their energies into a call of growth on one surface, on the other, or with no selectivity. It was right for 22 of 50 published cases (44%), where always saying “no selectivity” is right for 25. Of the 25 selective cases it got 6 and had 3 backwards, and it called 9 of the other 25 selective. Where all the functionals agreed it was right for 19 of 38. On 24 further cases it got 11, as does that same guess. This tests the slabs, the energies and that rule together, and says nothing of any one energy's accuracy. The simpler comparisons of rates that are given here weren't tested themselves, and neither they nor the methods' agreement should be read as a forecast of whether or where a film grows. Each surface is one small, ideal patch, which is taken to stay as it is. A rate is that of the most reactive site that was found, however scarce, so a face with few such sites can seem as reactive as one with many. Steps, grain boundaries, dirt, later reactions, the precursor's decomposition in the gas and the growth of nuclei are left out, so a ratio of first steps' rates isn't a film's selectivity. This method's transition states missed our check against measurements: r²SCAN+rVV10 put 18 of 19, mostly of small molecules on silicon and metals, lower against the gas than experiments do, and was off by 0.38 eV on average (76% of their mean size, or 3.7 decades in a rate at 250 °C), and rev-vdW-DF2 by 0.30 eV (59%). A second check judged r²SCAN+rVV10's mean errors by pass marks that we fixed beforehand. Its measurements are mostly of small molecules, and its desorptions mostly of weakly bound ones, near 200 K. The 55 free-energy barriers to desorption from metals were 22% off, mostly too high, which passes, but is no better than guessing one value for all (rev-vdW-DF2 was 30% off, mostly too low, and misses). Without Au and Ag r²SCAN+rVV10's error is 32%, which would miss. The 31 on bare oxides and graphite were 18% off, which passes (rev-vdW-DF2 was 29% off, and misses). The 20 prefactors of desorption were 1.5 decades off, mostly too high, which only just passes, but is no better than guessing one value for all. The 16 free-energy barriers to a first reaction on metals were 26% off, mostly too low, which misses (rev-vdW-DF2 was 26% off, mostly too low, and misses). The 14 free-energy barriers to a layer's decomposition on metals were 51% off, mostly too high, which misses, and is no better than guessing one value for all (rev-vdW-DF2 was 50% off, and misses). The worst was four times too high, in a perfect layer that left its fragments no free site, and 3 more layers gave no value. The 10 chances that a precursor reacts at a collision were 4.2 decades off, too high in 8, which misses, and is no better than guessing one value for all (rev-vdW-DF2 was 4.0 decades off, too high in 8, and misses). About half of those references are our estimates from the dose that saturates a face, whereas the calculation is for its best site. The 12 chances that H₂ or CH₄ reacts at a collision with a metal were 1.6 decades off, too high in 12, which passes (rev-vdW-DF2 was 1.0 decades off, too high in 10, and passes). The 43 full layers' densities were 27% off, which misses. On metals the outcome was right for 42 of 43 molecules that react on heating, and 18 of 27 that leave whole, which misses. Another 5 of its slowest cases hadn't ended. No rate was checked for a precursor of Mo, Ru or Hf, on a native oxide, or for any precursor on a layer. The SiO₂ slab isn't in its lowest form. The values here count from the slab as it was prepared, unless they say otherwise.", "definitions": "Energies are electronic ones, in eV, with no zero-point term. A binding energy, a top and a reaction energy count from the surface and the molecule apart, and are negative where they lie lower. A reaction's top is its highest saddle, or what stands in for one, and its products may lie higher still. Its barrier is that top above the whole molecule's bound state, as it's given. No barrier was searched between that state and the gas or a path's start, so the desorption barrier is taken as the binding's size. A reaction's values are those of the site where its path was followed, and its product may lie lower at another. A table of the fastest reaction's rates takes each method's own fastest at each temperature. But on a layer each reaction's way in from the gas was followed too, and gives the top where it's the harder step. A layer's loss counts from the intact layer, with any co-reactant apart. It's that of one of the better-held molecules, so a weaker one may go sooner, and the last ones later. A method that has no value for it is given r²SCAN+rVV10's in the fates. Those and the uptakes are a freshly dosed layer's, before any co-reactant. A star marks what is bound to the surface, and ·H a molecule or ligand that has taken up a hydrogen.", "rates": {"about": "Rates are by transition-state theory, from each named method's energies on r²SCAN+rVV10's structures, with a value for each temperature. The spread is the range of the methods' logarithms. rev-vdW-DF2 and optB88-vdW are close kin, so their agreement shows little. Gases are ideal, with their translation, rigid rotation, symmetry number and spin. Calculated vibrations are r²SCAN+rVV10's harmonic ones, of the whole molecule and of the surface's light atoms that it engages. A small imaginary one counts as real, and any under 50 cm⁻¹ is raised to that. Estimated vibrations come from a rule of ours, which turns a gas's rigid motions into soft vibrations and is fitted to calculated ones, so their prefactors are only typical ones. On 919 calculated states, most of them outside that fit, it misses the free energy's thermal part by 12% on average (about 13-fold in a rate at 280 °C), and by far more with bulky ligands, so it's shifted to match a like calculated state where there is one. For a bulky precursor that is bonded or reacting on an insulator's layer, that shift instead comes from fits of ours to how tightly its structure is held, made on about 4,000 calculated states. With each face left out in turn, they miss those states' thermal part by 5% on average (about threefold in a rate at 250 °C). They're less sure in the most crowded states, and at a top that is no saddle. On a conductor's layer the same fits are used, and are less sure, since they were made on insulators. They're corrected there by half of their mean miss on the clean face, for that precursor or else for others. Every site is taken to cover 0.2 nm², to match the calculated one, to ignore its neighbours and to trap each molecule that strikes it while it's empty. Desorption follows from that by detailed balance. “At once” marks a constant over kT/h, about 10¹³ s⁻¹, where this theory fails and no spread is given. A reaction's rate is how fast an unreacted site is converted for good, if that were its only reaction. A product can fall back until its by-product leaves, or until a further step uses it up, which is assumed to take a second. Only the time that a site spends unreacted is counted, so a rate can exceed that step's. A reaction with no barrier, whose product lies below the bound molecule, is taken straight from the gas, with no wait as that molecule, so its rate is an upper limit. A layer's group that leaves as a molecule counts as lost only once it's in the gas. An H atom that splits off an arriving molecule on a metal is assumed not to return. The rate includes the wait for a molecule, so it can't exceed the collisions, and methods that all reach that limit may still differ on the barrier. Tunnelling, other conformers and a weakly bound molecule's free gliding are left out, so the spread isn't the whole error. These are single steps on an ideal face, and not rates of growth.", "celsius": [150, 250, 350], "pressures_Pa": {"precursor": 10, "inhibitor": 100, "co-reactant": 100}}, "surfaces": {"W(110)": {"is": "bare W(110)", "work_function_eV": {"r²SCAN+rVV10": 4.99}}, "SiO₂": {"is": "amorphous SiO₂ with 4.1 OH per nm²", "note": "This is one patch of 1.5 nm² of one glass, whose sites differ from each other and from other patches'. It has strained small rings, and hollows about 5 Å deep.", "slab's_band_edges_from_the_vacuum_eV": {"r²SCAN+rVV10": {"highest_filled": -8.15, "lowest_empty": -1.93}, "HSE06-D3(BJ)": {"highest_filled": -9.09, "lowest_empty": -1.75}}}}, "precursor_on_the_clean_surfaces": {"W(110)": {"cell": "1.13 nm², 64 atoms before the gas, 3×3 k-points and 510 eV", "whole_molecule": {"held_by": "3 bonds between its N and the face's W", "shortest_distances_Å": {"its N to the face's W": 2.27}, "its_most_stretched_bond": "Si–N, by 9%", "bader_charge_of_the_bound_molecule_e": -0.52, "binding_energy_eV": {"r²SCAN+rVV10": -2.29, "rev-vdW-DF2": -1.9, "optB88-vdW": -1.82, "spread": "0.47 eV (21%)"}, "vibrations": "calculated", "desorption": {"log10_prefactor_per_second_at_250_C": 21.7, "log10_rate_constant_per_second": {"r²SCAN+rVV10": [-4.9, 0.2, 3.6], "rev-vdW-DF2": [-0.2, 4.0, 6.8], "optB88-vdW": [0.7, 4.8, 7.4], "spread": [5.6, 4.6, 3.8]}}}, "fastest_reaction_by_r²SCAN+rVV10_at_250_C": {"equation": "SiH(NMe₂)₃ → Si(NMe₂)₃* + H*", "doubts": ["Some of these results are doubtful; see the notes after them."], "sort": "scission of its Si–H bond", "bader_charge_of_the_gas's_atoms_at_its_end_e": -0.89, "reaction_energy_eV": {"r²SCAN+rVV10": -3.76, "rev-vdW-DF2": -3.26, "optB88-vdW": -3.15, "spread": "0.61 eV (16%)"}, "vibrations": "calculated", "notes_on_the_results": {"doubts": ["No barrier was found on the path to its product, so its rate is an upper limit."]}}, "log10_rate_of_the_fastest_reaction_per_site_per_second": {"r²SCAN+rVV10": [4.3, 4.3, 4.2], "rev-vdW-DF2": [4.3, 4.3, 4.2], "optB88-vdW": [4.3, 4.3, 4.2], "spread": [0.0, 0.0, 0.0]}, "other_reactions": [{"equation": "SiH(NMe₂)₃ → SiH(NMe₂)₂* + NMe₂*", "r²SCAN+rVV10": {"top_eV": -2.09, "reaction_energy_eV": -3.45}}]}, "SiO₂": {"cell": "1.45 nm², 101 atoms before the gas, 1×1 k-points and 540 eV", "whole_molecule": {"held_by": "2 hydrogen bonds between its N and the face's H", "shortest_distances_Å": {"its N to the face's H": 1.69}, "bader_charge_of_the_bound_molecule_e": 0.16, "binding_energy_eV": {"r²SCAN+rVV10": -1.26, "rev-vdW-DF2": -1.2, "optB88-vdW": -1.51, "HSE06-D3(BJ)": -1.34, "ωB97M-V": -1.24, "spread": "0.31 eV (25%)"}, "vibrations": "calculated", "desorption": {"log10_prefactor_per_second_at_250_C": 19.8, "log10_rate_constant_per_second": {"r²SCAN+rVV10": [6.1, 8.7, 10.5], "rev-vdW-DF2": [6.8, 9.3, 11.0], "optB88-vdW": [3.2, 6.4, 8.5], "HSE06-D3(BJ)": [5.2, 8.0, 9.9], "ωB97M-V": [6.4, 9.0, 10.7], "spread": [3.6, 2.9, 2.5]}}}, "fastest_reaction_by_r²SCAN+rVV10_at_250_C": {"equation": "O–H* + SiH(NMe₂)₃ → O–SiH(NMe₂)₂* + HNMe₂", "sort": "exchange of its NMe₂ with the face's O–H", "lengths_at_its_top_Å": {"O–H, parting": 1.69, "H–N, forming": 1.01, "Si–O, forming": 1.83}, "barrier_eV": {"r²SCAN+rVV10": 0.61, "rev-vdW-DF2": 0.65, "optB88-vdW": 0.68, "HSE06-D3(BJ)": 0.72, "ωB97M-V": 0.56, "spread": "0.16 eV (26%)"}, "top_eV": {"r²SCAN+rVV10": -0.66, "rev-vdW-DF2": -0.55, "optB88-vdW": -0.82, "HSE06-D3(BJ)": -0.62, "ωB97M-V": -0.67, "spread": "0.27 eV (41%)"}, "desorption_barrier_of_the_by_product_eV": {"r²SCAN+rVV10": 0.26, "rev-vdW-DF2": 0.21, "optB88-vdW": 0.32, "HSE06-D3(BJ)": 0.24, "ωB97M-V": 0.27, "spread": "0.11 eV (42%)"}, "vibrations": "calculated", "log10_prefactor_per_second_at_250_C": 12.4}, "log10_rate_of_the_fastest_reaction_per_site_per_second": {"r²SCAN+rVV10": [2.6, 1.5, 0.7], "rev-vdW-DF2": [1.4, 0.5, -0.1], "optB88-vdW": [3.4, 3.1, 2.1], "HSE06-D3(BJ)": [2.1, 1.1, 0.4], "ωB97M-V": [2.8, 1.7, 0.8], "spread": [2.0, 2.6, 2.2]}, "other_reactions": [{"equation": "O–H* + SiH(NMe₂)₃ → O–Si(NMe₂)₃* + H₂", "r²SCAN+rVV10": {"top_eV": 0.28, "the_same_with_the_product_settled_to_a_lower_form_which_the_rates_do_not_use_eV": -1.94}}]}}, "inhibitor_on_the_clean_surfaces": {"W(110)": {"cell": "1.13 nm², 64 atoms before the gas, 3×3 k-points and 510 eV", "whole_molecule": {"held_by": "10 bonds between its C and the face's W and 1 bond between its N and the face's W", "shortest_distances_Å": {"its C to the face's W": 2.19, "its N to the face's W": 2.28}, "its_most_stretched_bond": "C–C, by 6%", "bader_charge_of_the_bound_molecule_e": -1.12, "binding_energy_eV": {"r²SCAN+rVV10": -3.68, "rev-vdW-DF2": -3.2, "optB88-vdW": -2.91, "spread": "0.77 eV (21%)"}, "vibrations": "calculated", "desorption": {"log10_prefactor_per_second_at_250_C": 19.5, "log10_rate_constant_per_second": {"r²SCAN+rVV10": [-24.6, -16.1, -10.4], "rev-vdW-DF2": [-18.8, -11.5, -6.5], "optB88-vdW": [-15.3, -8.7, -4.2], "spread": [9.3, 7.4, 6.2]}}}, "fastest_reaction_by_r²SCAN+rVV10_at_250_C": {"equation": "aniline → NHPh* + H*, by N–H scission", "doubts": ["Some of these results are doubtful; see the notes after them."], "sort": "scission of its N–H bond", "lengths_at_its_top_Å": {"N–H, parting": 1.38}, "bader_charge_of_the_gas's_atoms_at_its_end_e": -1.82, "barrier_eV": {"r²SCAN+rVV10": 0.92, "rev-vdW-DF2": 0.89, "optB88-vdW": 0.91, "spread": "0.03 eV (3%)"}, "reaction_energy_eV": {"r²SCAN+rVV10": -3.94, "rev-vdW-DF2": -3.4, "optB88-vdW": -3.14, "spread": "0.80 eV (20%)"}, "vibrations": "calculated", "log10_prefactor_per_second_at_250_C": 13.5, "notes_on_the_results": {"doubts": ["By r²SCAN+rVV10 at 250 °C its H could return within a second, so its rate holds only if that H is carried off.", "Its reaction energy is that of a lower form of the product, to which no way was calculated."]}}, "log10_rate_of_the_fastest_reaction_per_site_per_second": {"r²SCAN+rVV10": [4.4, 5.3, 5.3], "rev-vdW-DF2": [4.8, 5.3, 5.3], "optB88-vdW": [4.5, 5.3, 5.3], "spread": [0.4, 0.0, 0.0]}, "other_reactions": [{"equation": "aniline → C₆H₆N* + H*, by C–H scission", "r²SCAN+rVV10": {"reaction_energy_eV": -3.82}}]}, "SiO₂": {"cell": "1.45 nm², 101 atoms before the gas, 1×1 k-points and 540 eV", "whole_molecule": {"held_by": "1 hydrogen bond between its N and the face's H", "shortest_distances_Å": {"its N to the face's H": 1.73}, "bader_charge_of_the_bound_molecule_e": 0.11, "binding_energy_eV": {"r²SCAN+rVV10": -1.13, "rev-vdW-DF2": -1.03, "optB88-vdW": -1.3, "HSE06-D3(BJ)": -1.16, "ωB97M-V": -1.17, "spread": "0.27 eV (24%)"}, "vibrations": "calculated", "desorption": {"log10_prefactor_per_second_at_250_C": 17.4, "log10_rate_constant_per_second": {"r²SCAN+rVV10": [5.1, 7.5, 9.0], "rev-vdW-DF2": [6.3, 8.5, 9.9], "optB88-vdW": [3.1, 5.8, 7.7], "HSE06-D3(BJ)": [4.7, 7.2, 8.8], "ωB97M-V": [4.7, 7.1, 8.7], "spread": [3.2, 2.7, 2.2]}}}, "fastest_reaction_by_r²SCAN+rVV10_at_250_C": {"equation": "OH* + aniline → NHPh* + H₂O", "doubts": ["Some of these results are doubtful; see the notes after them."], "sort": "condensation of its N–H with the face's O–H group", "lengths_at_its_top_Å": {"N–H, parting": 1.34, "O–H, parting": 1.34, "Si–N, forming": 1.85, "H–O, forming": 1.18}, "barrier_eV": {"r²SCAN+rVV10": 1.66, "rev-vdW-DF2": 1.54, "optB88-vdW": 1.68, "HSE06-D3(BJ)": 1.67, "ωB97M-V": 1.8, "spread": "0.26 eV (16%)"}, "desorption_barrier_of_the_by_product_eV": {"r²SCAN+rVV10": 0.5, "rev-vdW-DF2": 0.38, "optB88-vdW": 0.46, "HSE06-D3(BJ)": 0.39, "ωB97M-V": 0.47, "spread": "0.12 eV (24%)"}, "vibrations": "calculated", "log10_prefactor_per_second_at_250_C": 11.8, "notes_on_the_results": {"doubts": ["An approximate top stands in for its transition state, so its rate is rough.", "Its top is a saddle that a separate search of ours found, and wasn't converged again here."]}}, "log10_rate_of_the_fastest_reaction_per_site_per_second": {"r²SCAN+rVV10": [-6.4, -4.9, -4.1], "rev-vdW-DF2": [-5.8, -4.7, -4.0], "optB88-vdW": [-6.5, -3.6, -3.0], "HSE06-D3(BJ)": [-6.5, -4.7, -4.0], "ωB97M-V": [-8.1, -5.9, -5.0], "spread": [2.3, 2.3, 2.0]}, "other_reactions": [{"equation": "aniline → NHPh* + H*, by N–H scission, opening one of the face's Si–O bonds", "r²SCAN+rVV10": {"reaction_energy_eV": -0.46}, "notes_on_the_results": {"doubts": ["At 250 °C its product mostly falls back."]}}]}}, "inhibitor_layers": {"W(110)": {"form": "a layer of C₆H₆N from aniline, held by N–W and C–W bonds (aniline → C₆H₆N* + ½ H₂)", "molecules_in_the_cell": 4, "molecules_per_nm2": 2.7, "height_Å": 3.5, "bonds_to_the_face": {"N–W": {"for_each_molecule": 2.0, "mean_Å": 2.21}, "C–W": {"for_each_molecule": 6.0, "mean_Å": 2.4}}, "share_of_the_face_hidden_from_above": 0.9, "widest_opening_from_above_Å": 1.9, "widest_opening_with_one_missing_Å": 4.2, "energy_of_adding_the_first_eV": {"r²SCAN+rVV10": -3.16, "rev-vdW-DF2": -2.84, "optB88-vdW": -2.62, "spread": "0.54 eV (17%)"}, "loss_by_H₂O": {"equation": "C₆H₆N* + H₂O → aniline + OH*", "doubts": ["Some of these results are doubtful; see the notes after them."], "note": "In r²SCAN+rVV10 its top is crossed far faster than this, and the rate is set by the escape of what leaves.", "vibrations": "calculated", "notes_on_the_results": {"doubts": ["The layer is crowded, in that its weakest molecule gains 1.6 eV less than a lone one in r²SCAN+rVV10. Any one molecule's loss can relieve that, so a fast loss may only thin the layer."]}}}, "SiO₂": {"form": "a layer of C₆H₆N from aniline, held by N–Si bonds, in place of some of the face's OH (aniline + OH* → C₆H₆N* + H₂O)", "molecules_in_the_cell": 5, "molecules_per_nm2": 3.4, "height_Å": 3.9, "bonds_to_the_face": {"N–Si": {"mean_Å": 1.7}}, "hydrogen_bonds": {"the face's O–H to its N": {"for_each_molecule": 0.2, "mean_Å": 1.78}, "its N–H to the face's O": {"for_each_molecule": 0.2, "mean_Å": 2.17}}, "share_of_the_face_hidden_from_above": 0.81, "widest_opening_from_above_Å": 3.2, "widest_opening_with_one_missing_Å": 4.3, "energy_of_adding_the_first_eV": {"r²SCAN+rVV10": 0.11, "rev-vdW-DF2": 0.12, "optB88-vdW": -0.07, "HSE06-D3(BJ)": -0.05, "ωB97M-V": 0.0, "spread": "0.19 eV (173%)"}, "notes_on_the_results": {"doubts": ["By r²SCAN+rVV10 this form wouldn't be taken up in 100 s at 100 Pa and then stay for a second, between 100 and 300 °C, so the layer may not form.", "At 200 °C, with the inhibitor at 100 Pa and what it gives off at 0.1 Pa, this layer's free energy is about 0.4 eV a cell above that of a layer of 1 molecule, by r²SCAN+rVV10 and a lone molecule's thermal terms. So it would fill only with more of the inhibitor, or less of that gas."]}}}, "precursor_on_a_full_layer": {"W(110)": {"cell": "1.48 nm², with 136 atoms in the slab and its layer, 2×2 k-points and a cutoff of 510 eV", "not_searched": ["The products of scission of its Si–NMe₂ bond didn't keep their bonds as DFT relaxed them."], "whole_molecule": {"held_by": "no bond or hydrogen bond, going by distances", "shortest_distances_Å": {"its Si to an inhibitor's H": 2.94}, "height_of_its_Si_above_the_undisturbed_layer's_highest_heavy_atom_Å": 0.6, "bader_charge_of_the_bound_molecule_e": 0.0, "binding_energy_eV": {"r²SCAN+rVV10": -0.84, "rev-vdW-DF2": -0.73, "optB88-vdW": -0.99, "spread": "0.26 eV (31%)"}, "vibrations": "estimated", "desorption": {"log10_prefactor_per_second_at_250_C": 18.3, "log10_rate_constant_per_second": {"r²SCAN+rVV10": [9.6, 11.3, 12.4], "rev-vdW-DF2": [11.0, 12.4, "at once"], "optB88-vdW": [7.8, 9.9, 11.2], "spread": [3.2, 2.5, null]}}}, "fastest_reaction_by_r²SCAN+rVV10_at_250_C": {"equation": "SiH(NMe₂)₃ → Si(NMe₂)₃* + H*", "sort": "scission of its Si–H bond", "lengths_at_its_top_Å": {"Si–H, parting": 2.34}, "barrier_eV": {"r²SCAN+rVV10": 1.69, "rev-vdW-DF2": 1.69, "optB88-vdW": 1.81, "spread": "0.12 eV (7%)"}, "top_eV": {"r²SCAN+rVV10": 0.85, "rev-vdW-DF2": 0.96, "optB88-vdW": 0.81, "spread": "0.15 eV (18%)"}, "reaction_energy_eV": {"r²SCAN+rVV10": -1.09, "rev-vdW-DF2": -0.79, "optB88-vdW": -0.94, "spread": "0.30 eV (28%)"}, "vibrations": "estimated", "log10_prefactor_per_second_at_250_C": 11.0}, "log10_rate_of_the_fastest_reaction_per_site_per_second": {"r²SCAN+rVV10": [-13.9, -11.9, -10.5], "rev-vdW-DF2": [-15.4, -13.1, -11.5], "optB88-vdW": [-13.6, -11.6, -10.3], "spread": [1.8, 1.5, 1.2]}, "other_reactions": [{"equation": "[C₆H₅N]H* + SiH(NMe₂)₃ → [C₆H₅N]SiH(NMe₂)₂* + HNMe₂, where the inhibitor's group is in square brackets", "r²SCAN+rVV10": {"top_eV": 1.17, "reaction_energy_with_the_by_product_in_the_gas_eV": 0.11}}]}, "SiO₂": "It wasn't calculated, since this layer isn't shown to stay at any of these temperatures, by any of the methods."}, "precursor_on_a_layer_with_one_molecule_missing": {"W(110)": {"cell": "1.48 nm², with 123 atoms in the slab and its layer, 2×2 k-points and a cutoff of 510 eV", "not_searched": ["No further reaction was searched, since in the learned potential the precursor reacts freely with the face itself."], "whole_molecule": {"held_by": "hydrogen bonding of its N to an inhibitor's H", "shortest_distances_Å": {"its N to an inhibitor's H": 2.29}, "height_of_its_Si_above_the_undisturbed_layer's_highest_heavy_atom_Å": 1.5, "bader_charge_of_the_bound_molecule_e": -0.05, "binding_energy_eV": {"r²SCAN+rVV10": -1.11, "rev-vdW-DF2": -0.93, "optB88-vdW": -1.18, "spread": "0.25 eV (23%)"}, "vibrations": "estimated", "desorption": {"log10_prefactor_per_second_at_250_C": 18.3, "log10_rate_constant_per_second": {"r²SCAN+rVV10": [6.5, 8.7, 10.3], "rev-vdW-DF2": [8.5, 10.4, 11.7], "optB88-vdW": [5.6, 8.1, 9.7], "spread": [2.9, 2.3, 2.0]}}}, "fastest_reaction_by_r²SCAN+rVV10_at_250_C": {"equation": "SiH(NMe₂)₃ → Si(NMe₂)₃* + H*", "doubts": ["Some of these results are doubtful; see the notes after them."], "sort": "scission of its Si–H bond", "lengths_at_its_top_Å": {"Si–H, parting": 1.69}, "barrier_eV": {"r²SCAN+rVV10": 0.47, "rev-vdW-DF2": 0.57, "optB88-vdW": 0.69, "spread": "0.22 eV (47%)"}, "top_eV": {"r²SCAN+rVV10": -0.64, "rev-vdW-DF2": -0.36, "optB88-vdW": -0.49, "spread": "0.28 eV (44%)"}, "reaction_energy_eV": {"r²SCAN+rVV10": -1.05, "rev-vdW-DF2": -0.77, "optB88-vdW": -0.87, "spread": "0.28 eV (27%)"}, "vibrations": "estimated", "log10_prefactor_per_second_at_250_C": 10.4, "notes_on_the_results": {"doubts": ["By r²SCAN+rVV10 at 250 °C its H could return within a second, so its rate holds only if that H is carried off."]}}, "log10_rate_of_the_fastest_reaction_per_site_per_second": {"r²SCAN+rVV10": [3.1, 1.7, 0.9], "rev-vdW-DF2": [-0.2, -0.9, -1.4], "optB88-vdW": [1.3, 0.3, -0.4], "spread": [3.3, 2.6, 2.3]}}, "SiO₂": "It wasn't calculated, since this layer isn't shown to stay at any of these temperatures, by any of the methods."}, "comparison": {"about": "These are calculated steps on ideal slabs, and no forecast of whether or where a film grows, even where the methods agree. A rule that we built on such steps called 22 of 50 published cases of selective deposition rightly (44%), where always saying “no selectivity” gets 25. What follows comes from the same states as the rates above. The precursor's uptake is how often an empty site gains it for at least a second. Where the bound molecule stays that long, every collision is assumed to count, less any that a calculated saddle before that state turns back. Otherwise it's the collisions times the chance of its likeliest reaction that leaves its central atom there. It has a range where a product can fall back or carry that atom off, or where the whole molecule, if it ignored its neighbours, would fill most sites but leaves within a second, as the further step that uses that state up takes a second or no time. Where r²SCAN+rVV10 has a by-product leave within that second, its calculated exit is the further step, and gives no range. By our own criterion the inhibitor stays where a lone molecule takes the layer's form within 100 s at 100 Pa, and then can't return to the gas within a second. A form that loses an H to a metal, or an acidic one to a bare metallic nitride's N or a metal's adsorbed O (whose hop to the metal is assumed), stays instead unless it's over 0.2 eV uphill in free energy, with that H adsorbed or gone as H₂ at 0.1 Pa, and always where we lack the H's energy. The layer is then taken to be complete, unless heat removes one of its molecules, or takes one over the top of a scission on a metal (other than a β hydrogen's), within a second, which may only thin it, and the precursor then has no rate. Nor has it where a form that wouldn't last crosses such a top, or loses one of two fragments other than H, sooner than it returns to the gas. Otherwise, where no form stays the surface is taken to be clean, though a few molecules may still break there, and where only another form does, whose layer wasn't calculated, the precursor has no rate. A layer is full by our own cut-off on what a further molecule gains, and a missing molecule's site is as it was before the inhibitor came. Further bonds, cross-links and reactions of a molecule's leftover ligands are left out, and only a few sorts of loss were searched. A form that has given off a by-product is assumed not to return, though on a hydroxylated oxide it might, by taking a neighbouring OH's proton.", "the_inhibitor's_fate": {"W(110)": {"note": "These leave out its decomposition, which has no calculated rate.", "r²SCAN+rVV10": ["stays unless it decomposes", "stays unless it decomposes", "stays unless it decomposes"], "rev-vdW-DF2": ["stays unless it decomposes", "stays unless it decomposes", "stays unless it decomposes"], "optB88-vdW": ["stays unless it decomposes", "stays unless it decomposes", "stays unless it decomposes"]}, "SiO₂": {"r²SCAN+rVV10": ["reacts too slowly to stay", "reacts too slowly to stay", "reacts too slowly to stay"], "rev-vdW-DF2": ["reacts too slowly to stay", "reacts too slowly to stay", "reacts too slowly to stay"], "optB88-vdW": ["reacts too slowly to stay", "reacts too slowly to stay", "reacts too slowly to stay"], "HSE06-D3(BJ)": ["reacts too slowly to stay", "reacts too slowly to stay", "reacts too slowly to stay"], "ωB97M-V": ["reacts too slowly to stay", "reacts too slowly to stay", "reacts too slowly to stay"]}}, "log10_of_the_precursor's_uptake_on_W(110)_over_that_on_SiO₂": {"without the inhibitor": {"r²SCAN+rVV10": [1.7, 2.8, 3.5], "rev-vdW-DF2": [2.9, 3.8, 4.4], "optB88-vdW": [0.2, 1.2, 2.2], "spread": [2.7, 2.6, 2.2]}}, "at_250_C": {"the inhibitor": "By r²SCAN+rVV10, on W(110) the inhibitor stays unless it decomposes, and on SiO₂ it reacts too slowly to stay. On W(110) no rate is given for the layer's loss by heat. On SiO₂ the inhibitor would react in about 10^4.9 s, so a longer dose or a slightly lower barrier would leave some of it. On SiO₂ the inhibitor's own barrier is rough, as its top is no saddle.", "without the inhibitor": "By r²SCAN+rVV10, on W(110) the precursor is taken up by reacting (SiH(NMe₂)₃ → Si(NMe₂)₃* + H*), at about 10^4 s⁻¹. On W(110) DFT didn't search for a barrier on the way to that path's start, so the rate may be too high. On SiO₂ the precursor is taken up by reacting (O–H* + SiH(NMe₂)₃ → O–SiH(NMe₂)₂* + HNMe₂), at about 10^1 s⁻¹. Its calculated uptake is at least tenfold faster on W(110) by all 3 methods. It's over 1 s⁻¹ on both by all 3 methods."}}, "run_times": {"about": "Measured hours of all the calculations that this pair draws on, most of which other records share. A card is a GPU.", "programs": ["dft", "dft", "PET-MAD-S 1.6.0", "simple-dftd3 1.7"], "r²SCAN+rVV10": {"core_hours": 982.27}, "rev-vdW-DF2": {"core_hours": 130.86}, "optB88-vdW": {"core_hours": 134.87}, "HSE06-D3(BJ)": {"core_hours": 2.72, "card_hours": 0.14}, "ωB97M-V": {"core_hours": 6.96, "card_hours": 0.27}, "searches, and other runs": {"core_hours": 456.77, "card_hours": 0.27}}}